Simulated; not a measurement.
{"step": "H in the O vacancy → the vacancy + H on a nearby anion, in a cell of charge +1", "site": "a vacancy of O", "place": "6.5 Å into the amorphous In₂O₃ from interface 1, amorphous In₂O₃ under amorphous HfO₂", "stack": "amorphous HfO₂ on amorphous In₂O₃", "series": ["the reactions of one O vacancy (at O86, a vacancy of O) in a stack of amorphous HfO₂ on amorphous In₂O₃, by the reagent", "the step H in the O vacancy → the vacancy + H on a nearby anion, in a cell of charge +1, at the O vacancy of amorphous In₂O₃ in a stack of amorphous HfO₂ on amorphous In₂O₃, by its depth at interface 1, amorphous In₂O₃ under amorphous HfO₂"], "model": "The clean cell has 250 atoms and is 11.0 × 11.0 Å in the plane. It repeats 14 Å of amorphous In₂O₃ and 12 Å of amorphous HfO₂, with no vacuum. The periodic stack has 14 Å of amorphous In₂O₃ and 12 Å of amorphous HfO₂, with two abrupt interfaces and no hydrogen. Both glasses were melted and quenched together, with walls to keep their cations from mixing, on the learned potential NEP89, and then annealed on the learned potential PET-MAD, while a restraint kept the layers from polarising along the normal. This one was chosen from 8 that r²SCAN relaxed, by their energies, gaps, built-in fields and odd coordinations. r²SCAN aged it by keeping whichever of 420 local disturbances lowered it without ordering the glass further, and relaxed its atoms and its period at a fixed area. It is one model of many possible local structures.", "method": "Plane-wave PAW DFT in our DFT code, with waves that fade out about a cutoff of 510 eV and end at 561, the one k-point (¼, ¼, ¼) and 0.01 eV of Gaussian smearing. A model of springs sketched routes for this step, with its possible partners and the sides from which they meet. A learned potential followed those, and proposed 4 routes. The meta-GGA r²SCAN took a single point at each one's top, and relaxed the ends of each, with all atoms free in a fixed lattice. It ran a climbing-image nudged elastic band of five inner images on 1 of them. The screened hybrid HSE06 then relaxed that route's ends and band again. The values in the double range-separated hybrid HISS are single points on HSE06's structures. A charge's periodic images are removed by this study's own solution of Komsa and Pasquarello's model for layered dielectrics. A band edge is the bulk's in the same functional, lined up by the potential in its layer. Every functional's start, top and end were solved with a search for lower electronic states. This is one step at one site of one model, and another mechanism can be lower. The energies have no vibrations, tunnelling or temperature.", "known_errors": "Against 10 measured activation energies of H₂'s reaction with dangling bonds and of the H's loss, with zero-point terms, HSE06 was 0.35 eV off on average (16% of their size). That missed our marks, but beat predicting no change between like cases. The others' mean misses were: HISS 0.36 eV (17%), r²SCAN 0.39 eV (18%). At the Si and Ge of a channel, its barriers counted from H₂ in the gas were on average 0.33 eV too low (21%), and its energies to free an H atom 0.48 eV too high (18%). Some of the measured barriers count from H₂ dissolved in the oxide, which could move that first error by 0.1 eV (6%) either way. Those are all in Si, SiGe, SiC or SiO₂, and no other material's, passivant's or step's energy was checked. In 162 cases drawn at random, a wider search from another seed found a top over 0.1 eV lower in r²SCAN for 11, by up to 1.05 eV (65% of its barrier). In 124 cases, VASP's r²SCAN barrier on the same structures differed by 0.01 eV on average (0.9%).", "notes": ["The two paths differ in whether In1–O115 and In46–O57 change, so some of the functionals' spread may come from that."], "conventions": "The reaction energy is the end's less the start's. Each is this route's own local minimum, with the reactants or the products side by side, and their lowest form can lie well under it. Atoms keep their numbers in the clean stack, but for added ones and the site's own H, which follow those, and z runs across the layers. Each near atom is given in one periodic image, so a bond may cross the cell's edge. An IAO charge is an atom's charge in our DFT code's intrinsic atomic orbitals. This thin cell's gap is wider than the bulk's, so it can hold a carrier on atoms that it would leave in a thick layer.", "bonds_in_HSE06": {"broken": ["In1–O115", "In4–O69", "In30–H251", "In46–O57", "In52–H251"], "formed": ["In4–O57", "In41–O74", "O69–H251"]}, "barrier_eV": {"HSE06": 1.81, "HISS": 2.15, "r²SCAN": 1.69}, "reverse_barrier_eV": {"HSE06": 1.44, "HISS": 1.31, "r²SCAN": 1.3}, "reaction_energy_eV": {"HSE06": 0.38, "HISS": 0.84, "r²SCAN": 0.39}, "agreement_of_the_functionals": {"spread_of_the_barrier": "0.46 eV, or 25% of HSE06's barrier", "all_give_the_reaction_energy_one_sign": true}, "paths": {"HSE06": {"distance_along_it_angstrom": [0.0, 0.91, 2.02, 2.89, 3.55, 4.31, 5.34], "uncorrected_energy_eV": [0.0, 0.35, 1.82, 0.76, 0.68, 0.41, 0.37], "lengths_angstrom": {"In1–O115": [2.37, 2.38, 2.39, 2.4, 2.41, 2.49, 2.92], "In4–O57": [3.56, 3.56, 3.38, 3.28, 3.27, 2.94, 2.2], "In4–O69": [2.25, 2.21, 2.29, 2.37, 2.62, 3.08, 3.21], "In4–H251": [2.71, 2.5, 2.31, 2.46, 2.45, 2.48, 2.56], "In30–H251": [2.06, 2.88, 3.73, 4.19, 4.38, 4.51, 4.53], "In41–O74": [2.94, 2.76, 2.53, 2.29, 2.31, 2.45, 2.43], "In46–O57": [2.15, 2.16, 2.17, 2.17, 2.16, 2.19, 2.72], "In52–H251": [2.01, 1.86, 2.06, 2.64, 2.73, 2.75, 2.73], "O69–H251": [3.14, 2.58, 1.41, 0.97, 0.97, 1.0, 1.0]}}, "r²SCAN": {"distance_along_it_angstrom": [0.0, 0.64, 1.41, 2.15, 3.15, 3.99, 4.97], "uncorrected_energy_eV": [0.0, 0.12, 0.69, 1.7, 0.7, 0.54, 0.38], "lengths_angstrom": {"In4–O57": [3.53, 3.55, 3.49, 3.36, 3.26, 3.15, 2.36], "In4–O69": [2.25, 2.23, 2.21, 2.29, 2.33, 2.83, 3.19], "In4–H251": [2.74, 2.6, 2.44, 2.33, 2.51, 2.44, 2.54], "In30–H251": [2.07, 2.51, 3.2, 3.72, 4.31, 4.44, 4.52], "In41–O74": [2.91, 2.8, 2.61, 2.5, 2.27, 2.37, 2.44], "In52–H251": [1.99, 1.9, 1.82, 2.05, 2.74, 2.69, 2.72], "O69–H251": [3.13, 2.83, 2.27, 1.42, 0.97, 0.98, 1.01]}}}, "hydrogen's_vibrations_in_r²SCAN": {"moving_atoms_with_all_others_held": ["H251"], "harmonic_modes_per_cm": {"start": [707, 803, 1049], "top": ["1355i", 881, 1022], "end": [1083, 1150, 2647]}, "zero_point_energy_to_add_eV": {"barrier": {"H": -0.041, "D": -0.029}, "reverse_barrier": {"H": -0.185, "D": -0.131}, "reaction_energy": {"H": 0.144, "D": 0.102}}}, "rates": {"about": "Estimates as (kT/h) exp(−barrier/kT), with any zero-point term above, and with no entropy or tunnelling. They are for atoms that already lie as at that end, so the supply of a reactant isn't in them. A barrier under 0.15 eV has none, nor has a path with no top between its ends, or an end that is held or that lies over a dip. The isotope ratio is from the harmonic partition functions of the modes above. An error of 0.1 eV is a factor of 18 at 125 °C, and of 6 at 400 °C.", "forward at 125 °C": {"log10_per_second": {"HSE06": -9.5, "HISS": -13.8, "r²SCAN": -8.0}, "spread_in_decades": 5.8, "rate_over_that_with_D_for_every_moving_H": 1.6}, "forward at 400 °C": {"log10_per_second": {"HSE06": -0.1, "HISS": -2.6, "r²SCAN": 0.8}, "spread_in_decades": 3.4, "rate_over_that_with_D_for_every_moving_H": 1.5}, "reverse at 125 °C": {"log10_per_second": {"HSE06": -3.0, "HISS": -1.3, "r²SCAN": -1.2}, "spread_in_decades": 1.8, "rate_over_that_with_D_for_every_moving_H": 4.7}, "reverse at 400 °C": {"log10_per_second": {"HSE06": 3.8, "HISS": 4.7, "r²SCAN": 4.8}, "spread_in_decades": 1.0, "rate_over_that_with_D_for_every_moving_H": 2.5}}, "electrons_in_HSE06": {"gap of amorphous In₂O₃, eV": 2.04, "start": {"iao_charges": {"H251": -0.22, "In30": 1.16, "In52": 1.13, "In4": 1.21, "In34": 1.23, "O69": -0.81}}, "top": {"iao_charges": {"H251": 0.11, "In30": 1.19, "In52": 0.89, "In4": 1.19, "In34": 1.21, "O69": -0.78}, "localised orbitals over the valence edge of amorphous In₂O₃": [{"eV": 1.25, "spin": "both", "filling": 1.0, "largest_shares": {"H251": 0.24, "O69": 0.13, "In52": 0.12, "O66": 0.08}}]}, "end": {"iao_charges": {"H251": 0.36, "In30": 1.11, "In52": 1.09, "In4": 1.17, "In34": 1.17, "O69": -0.73}, "localised orbitals over the valence edge of amorphous In₂O₃": [{"eV": 2.29, "spin": "both", "filling": 1.0, "largest_shares": {"In30": 0.07, "In52": 0.07, "In34": 0.04, "O128": 0.03}}]}}, "ends_in_HSE06": {"start": [{"atom": "H251", "bonds_angstrom": {"In52": 2.013, "In30": 2.064}, "bond_angles_degrees": [124.2]}, {"atom": "In30", "bonds_angstrom": {"O217": 2.038, "H251": 2.064, "O173": 2.093, "O70": 2.152, "O128": 2.165}}, {"atom": "In52", "bonds_angstrom": {"H251": 2.013, "O71": 2.131, "O99": 2.144, "O66": 2.158, "O83": 2.218, "O233": 2.23}}, {"atom": "In4", "bonds_angstrom": {"O66": 2.081, "O85": 2.101, "O79": 2.158, "O70": 2.222, "O69": 2.248}}, {"atom": "In34", "bonds_angstrom": {"O226": 2.032, "O88": 2.075, "O217": 2.222, "O85": 2.246, "O194": 2.324}}, {"atom": "O69", "bonds_angstrom": {"In22": 2.078, "In49": 2.172, "In4": 2.248, "In41": 2.305}, "bond_angles_degrees": [91.5, 98.0, 102.6, 113.4, 117.6, 130.6]}], "end": [{"atom": "H251", "bonds_angstrom": {"O69": 1.003}}, {"atom": "In30", "bonds_angstrom": {"O217": 2.038, "O173": 2.072, "O70": 2.094, "O128": 2.117}, "bond_angles_degrees": [85.0, 91.3, 104.8, 107.8, 119.9, 131.2]}, {"atom": "In52", "bonds_angstrom": {"O71": 2.112, "O99": 2.153, "O66": 2.165, "O83": 2.206, "O233": 2.221}}, {"atom": "In4", "bonds_angstrom": {"O85": 2.09, "O70": 2.145, "O66": 2.163, "O57": 2.197, "O79": 2.235}}, {"atom": "In34", "bonds_angstrom": {"O226": 2.051, "O88": 2.102, "O217": 2.179, "O85": 2.205, "O194": 2.348}}, {"atom": "O69", "bonds_angstrom": {"H251": 1.003, "In22": 2.079, "In49": 2.22, "In41": 2.365}, "bond_angles_degrees": [98.7, 100.4, 113.0, 113.0, 113.0, 119.5]}]}, "near_atoms_in_HSE06_angstrom": {"start": {"H251": [1.09, -0.24, 1.25], "O69": [-1.42, 0.23, -0.58], "In52": [2.06, 0.71, -0.24], "In4": [-0.99, 1.49, 1.23], "In41": [-0.41, -1.7, -1.33], "O66": [0.6, 2.26, 0.14], "O99": [1.48, -0.66, -1.78], "O85": [-1.92, -0.19, 2.08], "O194": [-1.8, -2.37, 0.16], "In49": [-3.14, -0.68, 0.39], "In22": [-1.89, 1.21, -2.34], "In34": [-1.0, -2.23, 2.34], "O114": [0.17, 1.75, -2.98], "O75": [-0.98, -1.06, -3.23], "O70": [0.31, 1.86, 3.0], "In30": [1.47, 0.06, 3.25], "In27": [0.36, 3.41, -1.59], "O233": [3.04, 2.19, 1.12], "O122": [-1.78, 3.19, -1.5], "O83": [3.96, -0.43, -0.15], "O79": [-2.6, 2.93, 1.14], "O217": [0.19, -1.34, 3.99], "O128": [3.52, -0.25, 2.62], "O240": [-4.25, -0.81, -1.31], "O74": [-2.13, -3.75, -2.55], "O115": [-2.92, 1.58, 4.29], "In1": [-0.85, 2.64, 4.8], "O57": [-1.71, 4.06, 3.59], "In46": [-0.42, -5.23, 3.49]}, "top, those over 0.1 Å from the start": {"H251": [0.0, 0.0, 0.0], "O69": [-1.28, 0.27, -0.51], "In52": [1.95, 0.62, -0.24], "In4": [-1.01, 1.59, 1.34], "In41": [-0.41, -1.96, -1.48], "O66": [0.57, 2.46, 0.29], "O99": [1.52, -0.82, -1.95], "In30": [1.47, 0.11, 3.42], "O74": [-1.96, -3.69, -2.49]}, "end, those over 0.1 Å from the start": {"H251": [-0.72, 0.7, -0.45], "O69": [-1.41, 0.08, -0.85], "In52": [2.01, 0.63, -0.33], "In4": [-1.04, 1.84, 1.82], "In41": [-0.51, -2.0, -1.52], "O66": [0.26, 1.83, 0.09], "O99": [1.43, -0.81, -1.82], "O85": [-1.86, -0.08, 2.02], "In22": [-2.0, 1.27, -2.45], "In34": [-0.92, -2.05, 2.33], "O75": [-0.98, -1.16, -3.39], "O70": [0.6, 1.85, 3.2], "In30": [1.56, 0.0, 3.4], "In27": [0.28, 3.31, -1.53], "O233": [2.89, 2.15, 1.04], "O79": [-2.81, 2.95, 1.03], "O74": [-1.97, -3.68, -2.49], "O115": [-3.18, 1.48, 4.26], "In1": [-0.63, 2.72, 4.92], "O57": [-1.56, 3.43, 3.25], "In46": [-0.34, -5.15, 3.48]}}, "run_times": ["r²SCAN relaxation in our DFT code (250 atoms): 114 s on 16 vCPUs (AMD EPYC).", "r²SCAN single point with a search for lower states in our DFT code, 5 runs (250 atoms): 163 to 427 s each on 32 vCPUs (AMD EPYC).", "sketches of the reaction's routes from a model of springs: 3 s on 2 vCPUs (AMD EPYC).", "searches for saddles and their ends with a learned potential, and not DFT (250 atoms): 39 s on one shared H100.", "r²SCAN single point in our DFT code, 4 runs (250 atoms): 82 to 93 s each on 16 vCPUs (AMD EPYC).", "r²SCAN relaxation of a reaction's end in our DFT code, 8 runs (250 atoms): 200 to 450 s each on 16 vCPUs (AMD EPYC).", "r²SCAN elastic band in our DFT code (250 atoms): 602 s on 32 vCPUs (AMD EPYC).", "HSE06 relaxation in our DFT code (250 atoms): 29 s on one H200.", "HSE06 single point with a search for lower states in our DFT code, 5 runs (250 atoms): 55 to 70 s each on one H200.", "HSE06 relaxation of a reaction's end in our DFT code, 2 runs (250 atoms): 21 to 22 s each on one H200.", "HSE06 elastic band in our DFT code (250 atoms): 142 s on one H100.", "HISS single point with a search for lower states in our DFT code, 2 runs (250 atoms): 84 to 87 s each on one H100.", "HISS single point with a search for lower states in our DFT code, 3 runs (250 atoms): 83 to 108 s each on one H200.", "r²SCAN displacements of hydrogen in our DFT code, 3 runs (250 atoms): 257 to 300 s each on 16 vCPUs (AMD EPYC)."]}